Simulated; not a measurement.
{"film": "amorphous Ga–Zn oxide (Ga:Zn = 1:5)", "defect": "an oxygen vacancy", "method": "Plane-wave PAW DFT in VASP 6.6.1, with the potentials In_d, Ga_d_GW, Zn, O and H, at 450 eV, in a periodic amorphous cell of about 72 metal atoms, made self-consistent at the one k-point (¼, ¼, ¼). Each run begins with a rough one in PBEsol, which in a charged cell gives a BRMIX warning, as it starts from neutral atoms. Every run is a single point at a structure that r²SCAN relaxed in our DFT code, in a cell that a learned potential had quenched. A defect's structure is a minimum from a search about one site. It needn't be the lowest there, nor its charge the stable one. The cell has one defect for about 100 O, and a uniform background cancels any charge. Its O are matched to the perfect film's by the least movement, which also names any vacant site, and a distance from the defect is from the nearest of that site and its H. r²SCAN and LAK are meta-GGAs, and HSE06 is a screened hybrid. A quadrupole coupling, as NMR sees it, is C_Q = eQV_zz/h, where V_zz is the largest principal value in size of the electric field gradient at the nucleus, with the atoms at rest and no spin. η is that tensor's asymmetry, from 0 to 1, and near 1 the sign of C_Q means little. Q is 2.85783 for ²H, −25.58 for ¹⁷O, 772 for ¹¹⁵In, 107 for ⁷¹Ga and 122 for ⁶⁷Zn, in mb (Pyykkö, Mol. Phys. 116, 1328, 2018), the last good to 8%. The cores are frozen, so their polarisation is left out. The atoms described are any H, any hydroxyl's O, the nearest metal to any H on metal and, where electrons are trapped, the nearby metal or pair of metals whose spheres gain most s electrons in r²SCAN. Beside an H, those must also match the metals that hold the electrons in our DFT code. If that leaves no O or no metal, the most changed one is added, which is that within 4 Å whose 1s level the defect moves most, up or down. In, Ga and Zn count as bonded to O within 2.65, 2.35 and 2.5 Å, and to H within 2.45, 2.2 and 2.25, and H to O within 1.3.", "film's_making": "The film is modelled by 7 cubic, periodic and stoichiometric cells of 150 atoms, with no surface and no hydrogen of their own. A learned potential cooled each from a melt, at 30 K/ps from 1,900 to 700 K, at no pressure. Most compositions were cooled more slowly, but those like this one then tend to crystallise. 1 more of this film's cells was dropped for beginning to crystallise. r²SCAN relaxed the cells to zero pressure, though a cube keeps a shear stress of about 1 GPa, and aged them: it put a vacancy (neutral, and +2) or a proton at each O, or a hydride beside each metal atom, relaxed, undid that and relaxed again, and kept any form that was over 0.04 eV lower with no O–O or metal–metal bond. A wider search can still find lower ones. A sputtered or ALD film isn't made so, and its structure may differ.", "known_errors": "Against PySCF's r²SCAN with all electrons in 11 small molecules, the gradients at In, Ga and Zn were on average 10 to 12% too small with the usual potentials, and 2 to 4% with semicore ones, which free the next s and p shells. With either they were about 4% too small at O, and 3% too large at H. In four cells of amorphous InGaZnO₄, semicore potentials raised In's by 10%, Ga's by 9% and Zn's by 4%. No value here is corrected for that. In five defects' cells with the usual potentials, a cutoff of 600 eV or four k-points moved an element's in r²SCAN by under 1% on average. No larger cell was tried, and no second code has repeated a film.", "lab_check": "Against seven measured couplings of Zn, Ga and O in crystalline oxides and hydroxides, r²SCAN's median miss was 20%, which misses our bar of 15%, LAK's 20% and HSE06's 18%. r²SCAN's were 20 to 26% too small at three Ga, 43% at the one Zn, and up to 17% too large at three O. With semicore potentials, which we tried afterwards, its median miss was 18%. We found none at In or H, or in a film.", "series": "Quadrupole couplings: oxygen vacancies in amorphous Ga–Zn oxide (Ga:Zn = 1:5)", "cell": {"name": "cell 6, site 72", "atoms_with_no_defect": "Ga12 Zn60 O78", "side_Å": 12.24, "film's_density_g/cm³": 5.27}, "charge": "0", "metals_about_the_vacant_site_in_the_perfect_film": "Ga2Zn", "atoms_within_4_Å_of_the_defect_or_described_below,_by_their_numbers_in_this_cell,_xyz_in_Å": "the vacant site: 0.00 0.00 0.00; Ga 4: -0.06 -1.25 0.24; Ga 8: 0.47 0.49 -1.37; O 147: -1.54 -0.84 1.51; Zn 68: -0.39 0.53 2.51; O 106: 0.32 2.34 -1.14; O 122: -0.87 -2.32 -1.00; O 79: 1.42 1.01 2.06; O 143: 0.58 -2.37 1.57; O 97: -0.63 0.00 -2.93; O 138: 2.11 0.38 -2.18; Zn 55: -1.99 -1.11 -2.10; Zn 62: 2.95 0.28 0.98; O 105: 2.98 -1.41 0.08; O 130: -3.27 -0.30 -0.89; Ga 6: -3.15 -1.24 0.66; Zn 31: -1.28 3.33 -0.48; Zn 17: 2.15 2.95 -0.68; Zn 28: 2.83 -1.46 -1.94; Zn 65: -0.65 -2.18 2.98; Zn 71: 2.45 -2.54 1.68; O 141: -1.80 1.70 3.08", "nuclei": [{"nucleus": "¹⁷O of atom 105", "is": "the most changed O within 4 Å", "neighbours_(and_how_many_O_each_metal_has)": "Zn at 1.91 Å (4 O), Zn at 1.99 Å (4 O), Zn at 2.02 Å (5 O), Zn at 2.03 Å (4 O)", "from_the_defect_Å": 3.3, "in_the_perfect_film": "Ga at 1.93 Å (4 O), Zn at 1.99 Å (4 O), Zn at 2.06 Å (5 O), Zn at 2.16 Å (4 O)", "moved_from_there_Å": 0.43, "in_the_perfect_film_in_r²SCAN": {"C_Q_MHz": 4.01, "η": 0.9}, "C_Q_MHz": {"r²SCAN": -1.77, "LAK": -1.7, "HSE06": -1.81}, "η": {"r²SCAN": 0.79, "LAK": 0.76, "HSE06": 0.8}}, {"nucleus": "⁷¹Ga of atom 4", "is": "a metal with a share of the trapped electrons", "neighbours": "O at 1.83, 1.85 and 1.99 Å; nearest metal Ga at 2.42 Å", "from_the_defect_Å": 1.27, "in_the_perfect_film": "O at 1.82, 1.83, 1.86 and 1.93 Å; nearest metal Ga at 3.01 Å", "moved_from_there_Å": 0.88, "s_electrons_gained_in_r²SCAN": 0.1, "in_the_perfect_film_in_r²SCAN": {"C_Q_MHz": 17.5, "η": 0.59}, "C_Q_MHz": {"r²SCAN": 29.9, "LAK": 30.7, "HSE06": 31.2}, "η": {"r²SCAN": 0.6, "LAK": 0.65, "HSE06": 0.62}}, {"nucleus": "⁷¹Ga of atom 8", "is": "a metal with a share of the trapped electrons", "neighbours": "O at 1.83, 1.88 and 1.97 Å; nearest metal Ga at 2.42 Å", "from_the_defect_Å": 1.53, "in_the_perfect_film": "O at 1.81, 1.81, 1.83 and 1.89 Å; nearest metal Zn at 2.95 Å", "moved_from_there_Å": 0.36, "s_electrons_gained_in_r²SCAN": 0.08, "in_the_perfect_film_in_r²SCAN": {"C_Q_MHz": -12.0, "η": 0.94}, "C_Q_MHz": {"r²SCAN": -22.0, "LAK": -23.3, "HSE06": -23.2}, "η": {"r²SCAN": 0.81, "LAK": 0.77, "HSE06": 0.79}}], "other_atoms_within_4_Å": {"columns": "the atom (and its neighbours), its distance from the defect in Å, C_Q in MHz in the perfect film in r²SCAN, the same here in r²SCAN, LAK and HSE06, and η here in r²SCAN", "rows": ["O 147 (Ga2Zn2, was GaZn3) 2.31 3.12 -3.73 -3.56 -3.89 0.67", "Zn 68 (4 O) 2.60 40.4 -19.7 -19.9 -20.4 0.53", "O 106 (GaZn3) 2.62 2.77 2.87 2.72 2.97 0.40", "O 122 (GaZn2) 2.67 -3.82 2.36 2.11 2.47 0.50", "O 79 (GaZn2) 2.69 4.34 4.83 4.51 5.04 0.12", "O 143 (GaZn2) 2.90 4.14 3.94 3.66 4.12 0.62", "O 97 (GaZn3) 3.00 2.05 1.35 1.29 1.38 0.52", "O 138 (GaZn2) 3.06 3.90 3.69 3.49 3.81 0.35", "Zn 55 (4 O) 3.10 10.4 11.2 11.6 11.4 0.11", "Zn 62 (4 O) 3.12 14.0 -19.5 -19.8 -20.4 0.61", "O 130 (GaZn2) 3.40 4.63 4.04 3.82 4.18 0.49", "Ga 6 (4 O) 3.45 17.2 -14.0 -13.9 -14.8 0.95", "Zn 31 (4 O) 3.60 22.8 21.5 21.9 22.2 0.55", "Zn 17 (4 O) 3.71 -22.5 22.7 23.2 23.3 0.86", "Zn 28 (5 O) 3.73 15.9 28.6 29.3 28.9 0.20", "Zn 65 (4 O) 3.75 -17.4 -34.0 -34.2 -36.1 0.57", "Zn 71 (4 O) 3.91 -26.5 -21.4 -21.6 -22.3 0.69", "O 141 (Zn4) 3.96 -1.73 1.25 1.15 1.32 0.68"]}, "run_times": ["r²SCAN ground state, with core levels and field gradients, in VASP, 2 runs (149 to 150 atoms): 338 to 452 s each on 16 vCPUs (AMD EPYC).", "LAK ground state, with core levels and field gradients, in VASP (149 atoms): 483 s on 16 vCPUs (Intel Xeon).", "HSE06 ground state, with core levels and field gradients, in VASP (149 atoms): 2,722 s on 16 vCPUs (AMD EPYC)."]}